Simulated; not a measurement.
{"formula": "C13H12Cl2O6Zn", "space_group": "P-1", "property": "electric field gradients and quadrupole couplings", "method": {"name": "r²SCAN+rVV10", "program": "dft", "known_error": "In our tests on 74 crystals, 83 quadrupole couplings of various elements lay typically 10% from the measured ones, and within 25% four times in five, though small ones can be far off."}, "notes": ["The gradients are for atoms at rest. Vzz is the tensor's principal value of largest size. A coupling is the size of eQVzz/h, for the isotope's tabulated quadrupole moment Q (Stone, IAEA, INDC(NDS)-0833, 2021). A site's number counts its element's sites in the structure's order.", "Our tests had no ²H. Where water or a CH₃, NH₃ or NH₄ group turns, a measured coupling is an average, and can be far smaller.", "The remaining notes are on the crystal's structure and ground state.", "In a crystal of molecules, the gap in r²SCAN+rVV10 was typically 35 to 45% narrower than by G₀W₀ in our tests."], "caution": "Some of these results are doubtful; see the notes after them.", "values": {"sites": {"Zn": {"Vzz_1e21_V_per_m2": 6.56, "asymmetry": 0.32, "isotope": "67Zn", "quadrupole_coupling_size_MHz": 19.4, "highest_NQR_line_MHz": 5.69}, "H1": {"Vzz_1e21_V_per_m2": 2.77, "asymmetry": 0.03, "isotope": "2H", "quadrupole_coupling_size_MHz": 0.191, "highest_NQR_line_MHz": 0.145}, "H2": {"Vzz_1e21_V_per_m2": 2.59, "asymmetry": 0.04, "isotope": "2H", "quadrupole_coupling_size_MHz": 0.179, "highest_NQR_line_MHz": 0.136}, "H3": {"Vzz_1e21_V_per_m2": 2.74, "asymmetry": 0.11, "isotope": "2H", "quadrupole_coupling_size_MHz": 0.19, "highest_NQR_line_MHz": 0.148}, "H4": {"Vzz_1e21_V_per_m2": 2.72, "asymmetry": 0.05, "isotope": "2H", "quadrupole_coupling_size_MHz": 0.188, "highest_NQR_line_MHz": 0.143}, "H5": {"Vzz_1e21_V_per_m2": 2.67, "asymmetry": 0.03, "isotope": "2H", "quadrupole_coupling_size_MHz": 0.184, "highest_NQR_line_MHz": 0.14}, "H6": {"Vzz_1e21_V_per_m2": 2.8, "asymmetry": 0.04, "isotope": "2H", "quadrupole_coupling_size_MHz": 0.194, "highest_NQR_line_MHz": 0.147}, "H7": {"Vzz_1e21_V_per_m2": 2.78, "asymmetry": 0.07, "isotope": "2H", "quadrupole_coupling_size_MHz": 0.192, "highest_NQR_line_MHz": 0.147}, "H8": {"Vzz_1e21_V_per_m2": 2.81, "asymmetry": 0.03, "isotope": "2H", "quadrupole_coupling_size_MHz": 0.194, "highest_NQR_line_MHz": 0.147}, "H9": {"Vzz_1e21_V_per_m2": 2.88, "asymmetry": 0.06, "isotope": "2H", "quadrupole_coupling_size_MHz": 0.199, "highest_NQR_line_MHz": 0.152}, "H10": {"Vzz_1e21_V_per_m2": 2.74, "asymmetry": 0.03, "isotope": "2H", "quadrupole_coupling_size_MHz": 0.19, "highest_NQR_line_MHz": 0.143}, "H11": {"Vzz_1e21_V_per_m2": 2.75, "asymmetry": 0.09, "isotope": "2H", "quadrupole_coupling_size_MHz": 0.19, "highest_NQR_line_MHz": 0.147}, "H12": {"Vzz_1e21_V_per_m2": 2.82, "asymmetry": 0.03, "isotope": "2H", "quadrupole_coupling_size_MHz": 0.195, "highest_NQR_line_MHz": 0.148}, "C1": {"Vzz_1e21_V_per_m2": -5.12, "asymmetry": 0.73}, "C2": {"Vzz_1e21_V_per_m2": -2.32, "asymmetry": 0.11}, "C3": {"Vzz_1e21_V_per_m2": 1.07, "asymmetry": 0.34}, "C4": {"Vzz_1e21_V_per_m2": 3.63, "asymmetry": 0.72}, "C5": {"Vzz_1e21_V_per_m2": -3.3, "asymmetry": 0.79}, "C6": {"Vzz_1e21_V_per_m2": -3.91, "asymmetry": 0.27}, "C7": {"Vzz_1e21_V_per_m2": 1.79, "asymmetry": 0.27}, "C8": {"Vzz_1e21_V_per_m2": 1.98, "asymmetry": 0.21}, "C9": {"Vzz_1e21_V_per_m2": -4.48, "asymmetry": 0.08}, "C10": {"Vzz_1e21_V_per_m2": -2.17, "asymmetry": 0.6}, "C11": {"Vzz_1e21_V_per_m2": 0.86, "asymmetry": 0.5}, "C12": {"Vzz_1e21_V_per_m2": 3.51, "asymmetry": 0.76}, "C13": {"Vzz_1e21_V_per_m2": 3.18, "asymmetry": 0.96}, "O1": {"Vzz_1e21_V_per_m2": 13.9, "asymmetry": 0.53, "isotope": "17O", "quadrupole_coupling_size_MHz": 8.59, "highest_NQR_line_MHz": 2.46}, "O2": {"Vzz_1e21_V_per_m2": -10.9, "asymmetry": 0.91, "isotope": "17O", "quadrupole_coupling_size_MHz": 6.74, "highest_NQR_line_MHz": 1.81}, "O3": {"Vzz_1e21_V_per_m2": 13.2, "asymmetry": 0.3, "isotope": "17O", "quadrupole_coupling_size_MHz": 8.14, "highest_NQR_line_MHz": 2.4}, "O4": {"Vzz_1e21_V_per_m2": 14.1, "asymmetry": 0.18, "isotope": "17O", "quadrupole_coupling_size_MHz": 8.7, "highest_NQR_line_MHz": 2.59}, "O5": {"Vzz_1e21_V_per_m2": 14.1, "asymmetry": 0.18, "isotope": "17O", "quadrupole_coupling_size_MHz": 8.73, "highest_NQR_line_MHz": 2.6}, "O6": {"Vzz_1e21_V_per_m2": -10.8, "asymmetry": 0.94, "isotope": "17O", "quadrupole_coupling_size_MHz": 6.71, "highest_NQR_line_MHz": 1.79}, "Cl1": {"Vzz_1e21_V_per_m2": 35.7, "asymmetry": 0.06, "Vzz_axis": "towards a neighbouring C", "isotope": "35Cl", "quadrupole_coupling_size_MHz": 70.5, "highest_NQR_line_MHz": 35.2}, "Cl2": {"Vzz_1e21_V_per_m2": 36.4, "asymmetry": 0.07, "Vzz_axis": "towards a neighbouring C", "isotope": "35Cl", "quadrupole_coupling_size_MHz": 71.9, "highest_NQR_line_MHz": 36.0}}}, "structure": {"cell": {"a": 7.297, "b": 7.479, "c": 14.488, "alpha": 104.85, "beta": 97.55, "gamma": 105.33}, "sites": [["Zn", "2i", 0.0977, 0.0174, 0.106], ["H", "2i", 0.0025, 0.511, 0.2085], ["H", "2i", 0.0381, 0.1563, 0.7092], ["H", "2i", 0.0537, 0.7615, 0.6868], ["H", "2i", 0.0854, 0.0117, 0.5996], ["H", "2i", 0.2079, 0.4478, 0.2475], ["H", "2i", 0.2304, 0.6962, 0.2579], ["H", "2i", 0.2357, 0.846, 0.8602], ["H", "2i", 0.317, 0.2791, 0.4455], ["H", "2i", 0.352, 0.5266, 0.8704], ["H", "2i", 0.3985, 0.0886, 0.4661], ["H", "2i", 0.4687, 0.8196, 0.0199], ["H", "2i", 0.4424, 0.6703, 0.4881], ["C", "2i", 0.101, 0.1568, 0.6453], ["C", "2i", 0.125, 0.3511, 0.0366], ["C", "2i", 0.1592, 0.5459, 0.2127], ["C", "2i", 0.1773, 0.3484, 0.9438], ["C", "2i", 0.2009, 0.5188, 0.1137], ["C", "2i", 0.2086, 0.7858, 0.7073], ["C", "2i", 0.3053, 0.5216, 0.9378], ["C", "2i", 0.3102, 0.8327, 0.8], ["C", "2i", 0.3721, 0.6808, 0.0175], ["C", "2i", 0.3959, 0.1569, 0.2665], ["C", "2i", 0.4435, 0.2277, 0.4504], ["C", "2i", 0.487, 0.1372, 0.1831], ["C", "2i", 0.5127, 0.2053, 0.3579], ["O", "2i", 0.0003, 0.1906, 0.0417], ["O", "2i", 0.1062, 0.1939, 0.8715], ["O", "2i", 0.2082, 0.1262, 0.2516], ["O", "2i", 0.3218, 0.681, 0.1028], ["O", "2i", 0.2931, 0.7671, 0.6307], ["O", "2i", 0.3802, 0.0915, 0.0981], ["Cl", "2i", 0.0202, 0.7334, 0.4286], ["Cl", "2i", 0.3534, 0.285, 0.6862]], "relaxed_in": "r²SCAN+rVV10", "starting_structure": "a measured one from the Crystallography Open Database"}, "ground_state": {"method": "r²SCAN+rVV10", "program": "dft", "energy_above_hull_meV_per_atom": 298, "magnetic_order": "none"}, "notes_on_the_results": {"notes": ["By Löwdin's projections, Cl1's p orbital along the axis of Vzz holds 1.28 electrons, and the two across it 1.95 each on average; Cl2's p orbital along the axis of Vzz holds 1.27 electrons, and the two across it 1.95 each on average. These counts move charge from anions to cations, so they compare only between sites with like neighbours, and to about 0.03 electron. In our tests such counts followed large changes of a gradient, but not always those of about 10%.", "Where the asymmetry is near 1, Vzz's sign and axis say little.", "The remaining notes are on the crystal's structure and ground state.", "The crystal's relaxation moved far from the starting structure.", "Its volume ends 6% smaller than in the measured structure from which it began. The calculation leaves out thermal and zero-point expansion."]}, "run_times": {"this_property": ["r²SCAN+rVV10 single point with electric field gradients (68 atoms, 75 k-points): 75 s on 16 vCPUs (Intel Xeon).", "r²SCAN+rVV10 single point (68 atoms, 75 k-points): 64 s on 16 vCPUs (Intel Xeon).", "Together these used 37 vCPU-minutes."]}}